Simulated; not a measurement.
{"formula": "La2SiO4Se", "space_group": "Pbcm", "property": "phonon spectrum", "method": {"name": "harmonic phonons by finite displacements in r²SCAN", "program": "The DFT code for the forces and phonopy 4.13 for the interpolation, with our own scripts for the force constants and sums", "known_error": "In our tests of r²SCAN on insulators without moments, the highest optical frequency at Γ, without any longitudinal shift, was typically 1.3% from the measured one (91 crystals) and the entropy at 298 K 1.2% (62), with nine in ten within about 6 and 4%, but one soft polar mode was 30% too low."}, "notes": ["The force constants are from frozen waves at 8 distinct wavevectors, on a superlattice that is at least 12 Å across.", "The LO–TO splitting is from Born charges and ε∞ found by perturbation theory with r²SCAN.", "The optical frequencies at Γ are without the shift of the longitudinal modes.", "The sums over the modes are given whether or not the crystal survives to each temperature, and leave out anharmonicity and thermal expansion.", "An instability between the calculated wavevectors could be missed, as could a weak one to a uniform strain.", "The Debye temperature is that of a Debye spectrum with the same mean frequency, and can lie far from the usual one, which rests on the sound waves.", "The dispersion's lines are in the reciprocal axes of the conventional cell, and run from Γ up to the wave that doubles the primitive cell. A point with * is interpolated, which is least sure for the lowest branches, and can make a real mode imaginary. At ζ = 0 the longitudinal modes have their shift for that direction. Only the lowest and the highest modes are listed, and … stands for the rest.", "Wavevectors q are in the reciprocal axes of the conventional cell.", "The remaining notes are on the crystal's structure and ground state.", "The gap in r²SCAN is typically 20 to 30% too narrow, by our tests."], "structure": {"cell": {"a": 6.303, "b": 7.346, "c": 11.221}, "sites": [["La", "4c", 0.1067, 0.25, 0], ["La", "4d", 0.3754, 0.5381, 0.25], ["Si", "4c", 0.6114, 0.25, 0], ["O", "8e", 0.2341, 0.5789, 0.0325], ["O", "8e", 0.4529, 0.2313, 0.6154], ["Se", "4d", 0.0803, 0.8989, 0.25]], "relaxed_in": "r²SCAN", "starting_structure": "a calculated one from the Materials Project"}, "values": {"has_imaginary_modes": false, "highest_frequency_cm-1": 973, "optical_frequencies_at_gamma_cm-1": [37, 46, 57, 58, 61, 75, 87, 89, 96, 96, 101, 102, 104, 106, 111, 112, 117, 119, 119, 124, 127, 130, 131, 131, 137, 139, 140, 150, 151, 153, 168, 178, 180, 187, 194, 198, 206, 216, 233, 237, 242, 243, 246, 248, 257, 258, 258, 263, 267, 274, 288, 290, 290, 291, 308, 335, 340, 349, 351, 360, 382, 425, 440, 445, 455, 461, 465, 486, 510, 511, 517, 518, 539, 539, 541, 542, 569, 819, 821, 826, 827, 828, 834, 844, 852, 899, 903, 906, 908, 909, 911, 915, 949], "highest_longitudinal_frequency_at_gamma_cm-1": 966, "frequencies_at_zone_boundary_cm-1": {"q = (1/2, 0, 0)": [27, 32, 54, 55, 57, 63, 68, 75, 77, 79, 79, 81, 103, 106, 111, 112, 114, 117, 123, 127, 127, 130, 131, 137, 139, 142, 146, 146, 147, 148, 165, 165, 166, 176, 192, 193, 196, 198, 203, 207, 218, 235, 240, 246, 246, 250, 250, 253, 263, 269, 269, 274, 278, 284, 291, 296, 300, 310, 341, 341, 344, 351, 353, 357, 417, 426, 432, 448, 450, 459, 469, 493, 516, 525, 526, 540, 550, 566, 570, 571, 819, 822, 826, 827, 831, 834, 844, 847, 891, 902, 903, 907, 907, 925, 927, 973], "q = (1/2, 0, 1/2)": [35, 35, 58, 58, 64, 64, 73, 73, 75, 75, 87, 87, 105, 105, 108, 108, 112, 112, 124, 124, 130, 130, 132, 132, 139, 139, 153, 153, 155, 155, 159, 159, 181, 181, 181, 181, 192, 192, 202, 202, 226, 226, 243, 243, 246, 246, 258, 258, 268, 268, 276, 276, 284, 284, 287, 287, 301, 301, 342, 342, 350, 350, 353, 353, 428, 428, 434, 434, 460, 460, 474, 474, 521, 521, 536, 536, 559, 559, 569, 569, 822, 822, 828, 828, 834, 834, 842, 842, 894, 894, 904, 904, 919, 919, 946, 946], "q = (0, 0, 1/2)": [39, 39, 41, 41, 47, 47, 66, 66, 77, 77, 91, 91, 94, 94, 103, 103, 109, 109, 117, 117, 119, 119, 123, 123, 137, 137, 139, 139, 142, 142, 154, 154, 161, 161, 175, 175, 188, 188, 203, 203, 223, 223, 239, 239, 247, 247, 259, 259, 260, 260, 272, 272, 290, 290, 298, 298, 298, 298, 339, 339, 350, 350, 373, 373, 440, 440, 455, 455, 458, 458, 497, 497, 513, 513, 539, 539, 542, 542, 558, 558, 823, 823, 826, 826, 842, 842, 843, 843, 904, 904, 908, 908, 912, 912, 943, 943], "q = (0, 1/2, 0)": [52, 52, 58, 58, 65, 65, 84, 84, 85, 85, 88, 88, 89, 89, 98, 98, 101, 101, 118, 118, 120, 120, 121, 121, 131, 131, 135, 135, 145, 145, 153, 153, 157, 157, 171, 171, 199, 199, 225, 225, 228, 228, 239, 239, 243, 243, 256, 256, 257, 257, 262, 262, 285, 285, 299, 299, 301, 301, 318, 318, 354, 354, 368, 368, 443, 443, 458, 458, 469, 469, 496, 496, 510, 510, 528, 528, 541, 541, 561, 561, 821, 821, 826, 826, 832, 832, 866, 866, 897, 897, 905, 905, 915, 915, 938, 938], "q = (1/2, 1/2, 0)": [53, 53, 63, 63, 66, 66, 80, 80, 86, 86, 88, 88, 99, 99, 101, 101, 113, 113, 120, 120, 125, 125, 137, 137, 141, 141, 144, 144, 152, 152, 163, 163, 178, 178, 189, 189, 202, 202, 214, 214, 238, 238, 240, 240, 240, 240, 250, 250, 256, 256, 262, 262, 291, 291, 301, 301, 304, 304, 316, 316, 344, 344, 354, 354, 437, 437, 446, 446, 448, 448, 477, 477, 519, 519, 550, 550, 551, 551, 562, 562, 822, 822, 828, 828, 831, 831, 850, 850, 893, 893, 902, 902, 923, 923, 942, 942], "q = (0, 1/2, 1/2)": [54, 54, 54, 54, 68, 68, 68, 68, 84, 84, 84, 84, 95, 95, 95, 95, 111, 111, 111, 111, 124, 124, 124, 124, 138, 138, 138, 138, 147, 147, 147, 147, 161, 161, 161, 161, 213, 213, 213, 213, 233, 233, 233, 233, 247, 247, 247, 247, 260, 260, 260, 260, 292, 292, 292, 292, 308, 308, 308, 308, 364, 364, 364, 364, 449, 449, 449, 449, 482, 482, 482, 482, 522, 522, 522, 522, 551, 551, 551, 551, 823, 823, 823, 823, 848, 848, 848, 848, 901, 901, 901, 901, 928, 928, 928, 928], "q = (1/2, 1/2, 1/2)": [54, 54, 54, 54, 74, 74, 74, 74, 87, 87, 87, 87, 108, 108, 108, 108, 112, 112, 112, 112, 130, 130, 130, 130, 143, 143, 143, 143, 157, 157, 157, 157, 190, 190, 190, 190, 200, 200, 200, 200, 239, 239, 239, 239, 247, 247, 247, 247, 259, 259, 259, 259, 299, 299, 299, 299, 307, 307, 307, 307, 349, 349, 349, 349, 442, 442, 442, 442, 461, 461, 461, 461, 536, 536, 536, 536, 557, 557, 557, 557, 824, 824, 824, 824, 842, 842, 842, 842, 897, 897, 897, 897, 933, 933, 933, 933]}, "dispersion_cm-1": {"(ζ, 0, 0)": {"ζ = 0": [0, 0, 0, 37, 46, 57, 58, 61, 75, 87, 89, 96, 96, 102, 104, 106, 111, "…", 908, 909, 911, 949, 966], "ζ = 1/4*": [32, 34, 35, 39, 58, 60, 60, 66, 70, 84, 94, 97, 97, 106, 106, "…", 907, 908, 920, 936, 970], "ζ = 1/2": [27, 32, 54, 55, 57, 63, 68, 75, 77, 79, 79, 81, 103, 106, 111, "…", 907, 907, 925, 927, 973]}, "(0, ζ, 0)": {"ζ = 0": [0, 0, 0, 37, 57, 58, 61, 66, 75, 87, 89, 96, 97, 101, 102, 104, 106, "…", 908, 909, 911, 915, 959], "ζ = 1/4*": [31, 31, 57, 57, 57, 63, 63, 72, 78, 86, 87, 92, 95, 97, 99, "…", 908, 909, 914, 925, 951], "ζ = 1/2": [52, 52, 58, 58, 65, 65, 84, 84, 85, 85, 88, 88, 89, 89, 98, 98, 101, 101, 118, 118, 120, 120, 121, 121, 131, 131, 135, 135, 145, 145, "…", 866, 866, 897, 897, 905, 905, 915, 915, 938, 938]}, "(0, 0, ζ)": {"ζ = 0": [0, 0, 0, 46, 50, 57, 58, 61, 75, 87, 89, 96, 96, 101, 102, 104, 106, "…", 909, 911, 915, 935, 949], "ζ = 1/4*": [20, 21, 38, 46, 49, 57, 58, 60, 70, 89, 90, 91, 95, 99, 105, "…", 908, 910, 914, 938, 947], "ζ = 1/2": [39, 39, 41, 41, 47, 47, 66, 66, 77, 77, 91, 91, 94, 94, 103, 103, 109, 109, 117, 117, 119, 119, 123, 123, 137, 137, 139, 139, 142, 142, "…", 843, 843, 904, 904, 908, 908, 912, 912, 943, 943]}}, "density_of_states": {"bin_width_cm-1": 50, "percent_of_modes": [2, 12, 17, 9, 9, 10, 5, 3, 3, 5, 5, 3, 0, 0, 0, 0, 7, 3, 6, 0]}, "mean_frequency_cm-1": 351, "mean_frequency_by_element_cm-1": {"La": 126, "Si": 580, "O": 464, "Se": 117}, "debye_temperature_of_the_mean_frequency_K": 673, "widest_gap_cm-1": 248, "branch_groups": [{"branches": 64, "range_cm-1": [0, 383], "kinetic_energy_percent": {"O": 37, "La": 37, "Se": 19}}, {"branches": 16, "range_cm-1": [417, 571], "kinetic_energy_percent": {"O": 84, "Si": 15}}, {"branches": 8, "range_cm-1": [819, 879], "kinetic_energy_percent": {"O": 79, "Si": 21}}, {"branches": 8, "range_cm-1": [891, 973], "kinetic_energy_percent": {"O": 53, "Si": 47}}], "zero_point_energy_meV_per_atom": 65.2, "vibrational_free_energy_meV_per_atom": {"50 K": 65, "100 K": 62, "200 K": 50, "298 K": 29, "600 K": -70, "1000 K": -256}, "vibrational_entropy_J_per_K_mol_atoms": {"50 K": 2.4, "100 K": 7.5, "200 K": 16.5, "298 K": 23.5, "600 K": 38.4, "1000 K": 50.5}, "isochoric_heat_capacity_J_per_K_mol_atoms": {"50 K": 4.7, "100 K": 10.0, "200 K": 16.0, "298 K": 19.1, "600 K": 22.9, "1000 K": 24.1}, "isochoric_specific_heat_at_298_K_J_per_g_K": 0.341, "mean_on_site_force_constant_N_per_m": {"La": 167, "Si": 709, "O": 258, "Se": 74}, "rms_displacement_along_one_axis_at_298_K_Å": {"La": 0.084, "Si": 0.066, "O": 0.083, "Se": 0.103}, "rms_displacement_along_one_axis_at_0_K_Å": {"La": 0.035, "Si": 0.041, "O": 0.056, "Se": 0.046}, "rms_displacement_by_axis_at_298_K_Å": {"La": {"a": 0.078, "b": 0.083, "c": 0.091}, "Si": {"a": 0.062, "b": 0.07, "c": 0.066}, "O": {"a": 0.081, "b": 0.085, "c": 0.083}, "Se": {"a": 0.095, "b": 0.116, "c": 0.097}}}, "ground_state": {"method": "r²SCAN", "program": "dft", "energy_above_hull_meV_per_atom": 0, "magnetic_order": "none"}, "notes_on_the_results": {"notes": ["The zone's boundary is listed only where a wave doubles the cell. The softest mode there has 91% of its kinetic energy on La. La moves furthest."]}, "run_times": {"this_property": ["r²SCAN single point (32 atoms, 32 k-points): 31 s on 4 vCPUs (AMD EPYC).", "r²SCAN single point, 118 runs: from 16 s (32 atoms, 32 k-points) to 78 s (64 atoms, 16 k-points) on 16 vCPUs (AMD EPYC), summing to 88 min.", "r²SCAN DFPT permittivity and Born charges with their ground state (32 atoms, 36 k-points, further k-points of its own for the field's response): 73 s on 16 vCPUs (AMD EPYC).", "phonopy, phonon spectrum and thermal properties from given force constants (32 atoms): 6 s on 4 vCPUs (AMD EPYC).", "phonopy, phonon density of states from given force constants (32 atoms): 3 s on 4 vCPUs (AMD EPYC).", "phonopy, phonon dispersion from given force constants (32 atoms): 2 s on 4 vCPUs (AMD EPYC).", "Together these used 24 vCPU-hours."]}}